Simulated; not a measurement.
{"formula": "Ca2MnIr3Ge4", "space_group": "P-4m2", "property": "plasma frequency and Fermi velocity", "method": {"name": "r²SCAN", "program": "The DFT code and BoltzTraP2 26.3.1", "known_error": "In our tests on 28 metals, its plasma frequencies missed the measured ones by 13% in the median and were mostly too high, most of all in the magnets Fe and FeSn, at 1.7 and 2.6 times the measured."}, "notes": ["BoltzTraP2 interpolated the bands from 1776 irreducible k-points. The sums over the Fermi surface are at 300 K, without spin–orbit coupling, averaged over magnetic domains. The plasma frequency is Drude's, unscreened. All electrons are taken to have one mean free path λ, which isn't calculated. Correlations that make electrons heavier are left out.", "These are the figures of the magnetic order that is given, and can change much with that order.", "The remaining notes are on the crystal's structure and ground state.", "r²SCAN can give a metal moments that are too large, or that the real one lacks, and can choose the wrong order."], "caution": "The crystal's structure or ground state is in some doubt; see the notes after the results.", "structure": {"cell": {"a": 4.148, "c": 10.54}, "sites": [["Ca", "2g", 0, 0.5, 0.2518], ["Mn", "1a", 0, 0, 0], ["Ir", "1b", 0.5, 0.5, 0], ["Ir", "2g", 0, 0.5, 0.6273], ["Ge", "1c", 0.5, 0.5, 0.5], ["Ge", "1d", 0, 0, 0.5], ["Ge", "2g", 0, 0.5, 0.8624]], "relaxed_in": "r²SCAN", "starting_structure": "a calculated one from the Alexandria database"}, "values": {"plasma_frequency_eV": 3.03, "rms_fermi_velocity_1e5_m_per_s": 3.36, "resistivity_times_mean_free_path_1e-16_ohm_m2": 19.9, "lowest_plasma_frequency_eV": 1.87, "highest_plasma_frequency_eV": 3.46, "resistivity_times_mean_free_path_along_best_axis_1e-16_ohm_m2": 15.3, "resistivity_times_mean_free_path_along_worst_axis_1e-16_ohm_m2": 50.2}, "ground_state": {"method": "r²SCAN", "program": "dft", "energy_above_hull_meV_per_atom": 71, "magnetic_order": "antiferromagnetic"}, "notes_on_the_results": {"notes": ["The plasma frequency is 3.46 eV in the ab plane and 1.87 along c, with a root mean square of 3.03. On their own k-mesh, these sums have 0.56 states per eV and atom at the Fermi level.", "The resistivity times λ is 15.3 × 10⁻¹⁶ Ω m² in the ab plane and 50.2 along c, with a harmonic mean of 19.9.", "The remaining notes are on the crystal's structure and ground state.", "In its magnetic order, a distortion shifts atoms by up to 0.01 Å, which is averaged out in the structure that is given."]}, "run_times": {"this_property": ["r²SCAN single point with band energies, 14 runs (20 atoms, 288 k-points, spin-polarised): from 93 s (bands at 46 k-points) to 4.7 min (bands at 320 k-points) on 16 vCPUs (AMD EPYC), summing to 54 min.", "BoltzTraP2, band interpolation and Boltzmann transport, 5 runs (20 atoms): from 6 s (24 bands, 46 irreducible k-points) to 33 s (26 bands, 1,776 irreducible k-points) on 4 vCPUs (AMD EPYC), summing to 65 s.", "Together these used 15 vCPU-hours."]}}